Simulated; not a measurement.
{"film": "RhSi", "face": "MnP-type RhSi(011)", "precursor": "Rh(CH2CHCH2)3", "co_reactants": ["SiH4"], "about": "A calculated cycle of thermal atomic layer deposition (ALD), in growth on one face of the film itself, so it says nothing of nucleation on another material. Its values are calculated, and use a measurement only where they say so. The precursor and the process may never have been tried, and volatility wasn't calculated. * marks an adsorbed species, (g) a gas and (s) a solid. Formulas show which atoms are joined, and no multiple bonds.", "caveat": "In rev-vdW-DF2's tests of this slab with Cl, CO and an adatom, a finer k-mesh than the energies' moved an energy of adsorption by up to 0.02 eV (1.2%), and more held layers by 0.05 eV (3.8%), where the percentages are of those energies' mean size. The film is taken to be this form of the crystal, though it may grow in another, or be amorphous.", "series": ["Thermal ALD on MnP-type RhSi(011) with SiH4, in which the metal's precursor changes", "Thermal ALD on MnP-type RhSi(011) from Rh(CH2CHCH2)3, in which the co-reactant changes", "Thermal ALD from Rh(CH2CHCH2)3 and SiH4, in which the film or its face changes"], "conditions": "Rh(CH2CHCH2)3 at 10 Pa for 2 s, then SiH4 at 100 Pa for 10 s, each followed by 5 s in vacuum.", "method": {"slab": "The slab was cut from the crystal at rev-vdW-DF2's lattice (a = 5.570, b = 3.107, c = 6.393 Å), and is 7.0 Å thick, with its lowest 50% of atoms held and Si outermost. In rev-vdW-DF2 it had the lowest surface energy of 38 endings of 9 low-index faces that aren't polar, each in its smallest cell, at chemical potentials midway between those of the film's equilibria with its two neighbouring solids.", "dft": "Plane-wave PAW DFT in our DFT code. Each adsorbed fragment and each step was calculated alone on a slab about 11 to 14 Å wide. Learned potentials proposed poses and paths, and rev-vdW-DF2 gave the structures and the adsorbates' harmonic vibrations. r²SCAN+rVV10, optB88-vdW and RPBE are single points on those. optB88-vdW is close kin to rev-vdW-DF2, so their agreement shows little. RPBE has no dispersion, and can leave a molecule unbound on those structures, which acts as a false barrier to its landing, so its kinetics means little for bulky precursors.", "network": "The steps were listed by rule: the loss of each ligand, the scissions of small fragments, chosen transfers of H and of ligands, and the ways to volatile products. A step outside that list may be faster. A metal complex or silane that any of our cycles doses is taken only in the pose in which it lands, even where a step makes it on the face. Some have a form that is lower by 0.2 to about 2 eV, so such a step can be far too slow. A larger ligand breaks down only by the one or two routes that a rough search with the learned potential PET-MAD found easiest, and takes H in one order. That choice matters: for one Ru precursor, adding other cycles' carbon fragments cut the growth 7 to 600 times, and the precursor's own deposition thousands of times.", "rates": "Harmonic transition-state theory, on the adsorbates' own modes less a saddle's lowest, with those under 50 cm⁻¹ raised to that, and ideal gases with their full entropy. There's no tunnelling, and equivalent paths count once. Diffusion and a molecule's landing in its adsorbed state are assumed to have no barrier. An atom joins or leaves a solid, with no barrier, as a bare adatom. On a flat face a lone one usually lies well above the solid, so the last ligand may leave more easily at a real step or island. A metal atom can also do so with one of the face's O, as at a kink, and in a further run with one halogen. Either can give etching, which may or may not be real. Where DFT's layers of a compound film's own elements, or of Al or Zn, gather into islands, atoms also pass straight between those and the solids, which can speed etching as well as growth, though a step's values are a lone adatom's. Other atoms first have to leave theirs.", "simulation": "Our own mean-field rate equations, with 15 sites a nm² and nothing fitted to measurements, ran from the clean face for up to 100 cycles. Residues can go on building up for thousands, so even a growth that isn't marked as still changing may later fall, or stop. By-products never return, one with a metal, Si or B but no C or H leaves no faster than its vapour pressure in that functional allows (where it isn't also a reactant, and the calculated solids and 100 Pa of O2 can make it up; RPBE's is often many powers of ten above the others', and can give false etching), and the face keeps its structure. In a cycle, residues stay on top and block the face, and a solid that their chemical potentials favour is only noted. The precursor was also run by itself, on the steps that all its cycles on this face share, and once more with its metal's carbides, nitrides, oxides and phosphides free to grow and one atomic layer of the film within reach. Any carbon of its own can also become graphite, with no barrier, in a third such run, and in no other. In those three its own O, and its N except on a nitride, are crowded as its other fragments are. No other solid has a surface of its own, so the model can miss the growth of an oxide that ends a real window. The cycles ended sooner only where they repeated exactly, or were very slow to integrate. Any others are marked as still changing if their deposit varied by over 5% plus 0.005 atoms a nm² in the last 30, unless they swing. A swing's mean can depend on the time steps. The metal and each calculated compound of the film's two elements can grow, with no barrier to nucleation or to mixing, though a bare metal atom reaches a compound only through its pure solid, and one atomic layer of the earlier film can react in each cycle, or in the whole of a reactant's run by itself. Many windows rest on that depth. Si or B that nothing takes up stays adsorbed, so its dose limits itself by assumption. Bare foreign adatoms that are under 1e-20 a site name no solid, unless the face also holds islands of them, or bare carbon chains.", "crowding": "A fragment's binding weakens as in DFT's layers of it, or of one with the same two or more atoms other than H, and steeply beyond the densest, which a small cell can make too sharp for a large ligand. Any other, and NH3, is raised by the layer's spreading pressure times its van der Waals footprint, and if it's volatile by at most its binding. Any attraction in DFT's layers is left out, unless single atoms gather into islands. A gas with a calculated vapour pressure counts as volatile above 1e-4 Pa, a sharp switch that can itself start or stop the growth. Only this cycle's own layers lend their curves, so another cycle on this face may crowd the same fragment differently. A molecule that may lie on top of the layer takes almost no room, so one that evaporates slowly can pile up past a layer. A metal complex's saddle is raised as its reactants are, and any other by the mean of its two sides. There are no hydrogen bonds between unlike species, so NH3 and H2O are hindered too much. In 5678 of our rev-vdW-DF2 calculations of a fragment or a saddle in a layer of another, made after this rule was chosen, the mean rise was 0.52 eV, and 0.80 eV by this rule, whose mean error was 0.50 eV (77% of the rises' mean size). 40% of those layers were of O, CO, Cl or F, and 75% on pure metals. A full layer can jam, since a step's products need their whole size in it, which can give a false lack of growth. Growth can be very sensitive to those sizes: making one residue 7% smaller cut one cycle's a hundredfold, and giving fragments that differ only in H their own sizes, in place of one, moved some onsets by over 200 K, in several functionals alike. The model also assumes that H crowds only H, that bare metal atoms crowd only each other, that a co-reactant's own O, N, halogen, Si, B, Al or Zn species crowd only each other (but for O beside a halide or oxide precursor), and that all the rest crowd each other. In DFT's layers those groups do crowd each other. The assumption stands in for a real layer's defects and for reactions on top of it, so the groups' amounts can add up to more than a real face holds. One further run has a single group. Where a layer was calculated in two cells, and its lone fragment binds more strongly in the wider one than in the narrower, that gain is left out, as is any smaller repulsion."}, "checks_against_measurements": ["This model missed our pass mark against published processes (70% of each outcome right, and temperatures within 50 K, better than guessing their median and 75% in order). So did an earlier version, whose cases guided its changes. It ran at its own doses, on flat faces, and is fitted to no case, but wasn't built blind to any. Growth counted, self-limited or not, at any temperature that the paper tried, unless one foreign solid stayed favoured. The figures are rev-vdW-DF2's. Its new cases are too few for a pass. Of 6 processes that grew the metal, it grew it in 3, but all of those are just old cases with one more dose. In 6 that grew an oxide or a nitride, it grew no metal, but nothing else either. For 7 precursors, its temperatures of decomposition were a mean 219 K from the published ones (42% of the absolute temperature; +162 K with its sign), or 120 K (23%; +40 K) if their carbon can become graphite, against 85 K for guessing their median. Many of the published ones are only upper bounds, and one is disputed. On the old cases, which are no test of the changes, it grew the metal in 19 of the 24 that did (RPBE in 4, and rev-vdW-DF2 in 2 if every adsorbate crowds every other), and wrongly in 3 of the 11 that didn't. It was off by 78 K (16%; +58 K) in 18 lowest reported temperatures of growth, against 47 K for guessing, and by 267 K (50%; +255 K) in 8 of decomposition, or 126 K (24%; +37 K) with graphite, against 86 K. Temperatures outside 50 to 650 °C count as those ends, and without graphite 9 of the 15 precursors didn't decompose below 650 °C. Most of the processes that grew the metal burn the ligands of Ru, Rh or Ir, and none confirms the model's growth from a chloride, or of a silicide or an aluminide.", "Against the tabulated enthalpies of 26 whole reactions of 12 precursors (halides, carbonyls and RuO₄), for each molecule of precursor, the mean absolute error was 1.57 eV (47% of the mean size) in rev-vdW-DF2, 1.59 (47%) in r²SCAN+rVV10, 1.94 (57%) in optB88-vdW and 1.76 (52%) in RPBE. Every one was too far uphill in every method, so the methods' spread doesn't show this error. VASP repeated three of them in all but RPBE, and was a further 0.05 to 0.36 eV uphill (2% to 13% of the error). In rev-vdW-DF2, 93 differences between them of over 0.3 eV (5.1 on average) were 15% off, and 95% had the right sign. So rev-vdW-DF2 missed our pass mark (0.5 eV and 15%). For 3 that burn two precursors' ligands, the mean absolute error was 5.53 eV (8.9% of the mean size) in rev-vdW-DF2, 4.46 (7.1%) in r²SCAN+rVV10, 5.67 (9.1%) in optB88-vdW and 4.88 (7.8%) in RPBE. So rev-vdW-DF2 missed our pass mark (the same).", "Against 15 barriers of small molecules on Ru, Rh, Ir and NiAl, derived from measurements (three are those of functionals that match molecular beams, one of them RPBE), the mean absolute error was 0.41 eV (46% of the mean size) in rev-vdW-DF2, 0.50 (55%) in r²SCAN+rVV10, 0.35 (39%) in optB88-vdW and 0.16 (18%) in RPBE. On average rev-vdW-DF2 put the 7 from the gas 0.56 eV (77%) too low, the 5 splittings on the surface 0.29 eV (31%) too low and the 3 recombinations 0.28 eV (22%) too high. In rev-vdW-DF2, 29 differences between them of over 0.2 eV (0.87 on average) were 58% off, and 86% had the right sign. So rev-vdW-DF2 missed our pass mark (0.2 eV and 25%, with differences under 50% off and 85% right in sign). RPBE met it. Trends between faces are barely tested. No measured case had a halogen, a precursor or a large ligand, or was on Mo or a silicide.", "Against 9 binding energies of H, O and small molecules on Ru, Rh and Ir, derived from measurements, the mean absolute error was 0.33 eV (29% of the mean size) in rev-vdW-DF2, 0.49 (43%) in r²SCAN+rVV10, 0.33 (29%) in optB88-vdW and 0.29 (25%) in RPBE. In rev-vdW-DF2, all of them were too strong. RPBE's error is mostly that of NH₃ and two alkanes, which it binds too weakly or not at all. In rev-vdW-DF2, 7 differences between them of over 0.2 eV (0.61 on average) were 25% off, and 100% had the right sign. So rev-vdW-DF2 missed our pass mark (0.2 eV and 25%, with differences under 50% off and 85% right in sign). Trends between faces are barely tested. No measured case had a halogen, a precursor or a large ligand, or was on Mo or a compound."], "this_network": {"fragments": 43, "steps": {"with a saddle": 58, "with no saddle on their lowest proposed path": 5, "left out for want of a value": 1}, "layers": 11, "left_out": ["Rh(CH2CHCH2)* + H* → Rh* + CH3CHCH2*"]}, "how_steps_are_given": "Each functional's list is the reaction energy and the barrier (electronic, in eV), and log10 of the rate constant per second at 200, 300 and 400 °C. All are for the bare face, and count from reactants that lie apart, so crowding changes them. A rate is the constant times each reactant's coverage, and a landing's is for one site at its dose's pressure. The bonds and the prefactor are rev-vdW-DF2's, and the prefactor goes with the electronic barrier at 300 °C. The lists of fastest steps rank only scissions, chosen transfers and desorption, and not additions or most other reverse steps, which may be faster.", "cycle": {"simulation": "rev-vdW-DF2's at 250 °C", "outcome": "self-limited growth", "its last cycle's balance for each Rh atom, to two figures, without traces but with side reactions, which an endless supply of gas can make huge": "Rh(CH2CHCH2)3(g) + 1.3 SiH4(g) → 0.33 Rh3Si4(s) + 3 CH3CHCH2(g) + 1.2 H2(g)", "route": "One closed route along that cycle's net flows, for one unit of Rh3Si4. Others run beside it, so its net reaction needn't be the balance.", "net": {"reaction": "3 Rh(CH2CHCH2)3(g) + 4 SiH4(g) → Rh3Si4(s) + 9 CH3CHCH2(g) + 7/2 H2(g)", "electronic energy, and free energy at 200, 300 and 400 °C with each gas at 1 bar, in eV": {"rev-vdW-DF2": [-11.47, -15.45, -16.36, -17.26], "r²SCAN+rVV10": [-11.85, -15.82, -16.73, -17.63], "optB88-vdW": [-10.91, -14.88, -15.79, -16.69], "RPBE": [-11.98, -15.96, -16.87, -17.77]}, "agreement": "The functionals agree on the sign at 300 °C, where they differ by up to 1.08 eV, or 7% of its mean size.", "by_other_methods": {"about": "Enthalpy at 298 K, partly from measurement. The gases and the solid's free atoms are in each method, in Gaussians, with rev-vdW-DF2's vibrations. The atoms condense by their elements' measured enthalpies of sublimation (CRC Handbook, 2000), and a compound forms from its elements in rev-vdW-DF2. It has no spin–orbit coupling, whose lowering of a heavy atom would put deposition further downhill. No rate or simulation uses it. Against the tabulated enthalpies of 12 reductions of gaseous halides and oxides by H₂, the mean absolute error was 0.46 eV (20% of the mean size) in ωB97M-V, 0.55 (23%) in ωB97M(2) and 0.35 (15%) in CCSD(T). So ωB97M-V missed our pass mark (0.5 eV and 15%). On the 26 reactions by which the slabs' methods were checked, the mean absolute error was 0.72 eV (21% of the mean size) in ωB97M-V, 0.85 (25%) in ωB97M(2) and 0.32 (9.4%) in CCSD(T). On the 3 that burn ligands, the mean absolute error was 1.68 eV (2.7% of the mean size) in ωB97M-V, 1.68 (2.7%) in ωB97M(2) and 0.32 (2.1%) in CCSD(T) (on the 1 that gave a value). No scored case had Rh or Ir.", "enthalpy_at_25_°C_eV": {"CCSD(T)": -11.88, "ωB97M-V": -13.12, "ωB97M(2)": -10.86}}}, "doses": [{"dose": "Rh(CH2CHCH2)3", "sum": "3 Rh(CH2CHCH2)3(g) + 4 Si* → Rh3Si4(s) + 9/2 CH3CHCH2(g) + 9/2 CH2CHCH*", "steps": [{"step": "Rh(CH2CHCH2)3(g) → Rh(CH2CHCH2)3*", "times": "3", "rev-vdW-DF2": [-1.28, 0.0, 3.7, 3.7, 3.7], "r²SCAN+rVV10": [-1.51, 0.0, 3.7, 3.7, 3.7], "optB88-vdW": [-1.42, 0.0, 3.7, 3.7, 3.7], "RPBE": [-0.2, 0.0, 0.4, 0.2, 0.0]}, {"step": "Rh(CH2CHCH2)3* → Rh(CH2CHCH2)2(CH2CHCH)* + H*", "times": "3", "rev-vdW-DF2": [-1.42, 0.02, 13.0, 13.1, 13.1], "r²SCAN+rVV10": [-1.59, 0.01, 13.0, 13.1, 13.1], "optB88-vdW": [-1.34, 0.07, 12.8, 12.7, 12.6], "RPBE": [-0.37, 0.43, 8.9, 9.5, 9.9], "bonds_at_the_saddle": "C–H 1.49 Å", "log10_prefactor": 13.2}, {"step": "Rh(CH2CHCH2)2(CH2CHCH)* → Rh(CH2CHCH2)2* + CH2CHCH*", "times": "3", "rev-vdW-DF2": [-0.74, 0.73, 5.5, 6.9, 7.9], "r²SCAN+rVV10": [-0.81, 0.72, 5.6, 7.0, 8.0], "optB88-vdW": [-0.73, 0.68, 6.0, 7.3, 8.3], "RPBE": [-1.0, 0.43, 8.7, 9.5, 10.1], "bonds_at_the_saddle": "Rh–C 3.07 Å", "log10_prefactor": 13.3}, {"step": "Rh(CH2CHCH2)2* → Rh(CH2CHCH2)* + CH2CHCH2*", "times": "3", "rev-vdW-DF2": [-0.46, 0.49, 8.9, 9.7, 10.3], "r²SCAN+rVV10": [-0.47, 0.57, 8.0, 9.0, 9.7], "optB88-vdW": [-0.49, 0.44, 9.3, 10.1, 10.6], "RPBE": [-0.77, 0.38, 10.0, 10.7, 11.1], "bonds_at_the_saddle": "Rh–C 2.65 Å", "log10_prefactor": 14.0}, {"step": "Rh(CH2CHCH2)* → Rh* + CH2CHCH2*", "times": "3", "note": "Its lowest proposed path had no saddle. Any further barrier is the height of a pose on that path over the lowest one.", "rev-vdW-DF2": [0.77, 1.04, 1.8, 3.8, 5.1], "r²SCAN+rVV10": [0.86, 1.14, 0.7, 2.9, 4.4], "optB88-vdW": [0.7, 0.99, 2.4, 4.2, 5.5], "RPBE": [0.77, 1.18, 0.3, 2.5, 4.1], "log10_prefactor": 12.9}, {"step": "CH2CHCH2* → CH2CHCH* + H*", "times": "3/2", "rev-vdW-DF2": [0.12, 0.94, 3.6, 5.2, 6.3], "r²SCAN+rVV10": [0.05, 0.99, 3.1, 4.8, 5.9], "optB88-vdW": [0.11, 0.97, 3.4, 5.0, 6.2], "RPBE": [0.23, 0.99, 3.2, 4.8, 6.0], "bonds_at_the_saddle": "C–H 1.19 Å", "log10_prefactor": 13.5}, {"step": "CH2CHCH2* + H* → CH3CHCH2*", "times": "9/2", "rev-vdW-DF2": [0.0, 0.62, 7.1, 8.2, 9.0], "r²SCAN+rVV10": [0.06, 0.7, 6.3, 7.5, 8.3], "optB88-vdW": [-0.02, 0.68, 6.5, 7.7, 8.5], "RPBE": [-0.05, 0.69, 6.3, 7.6, 8.4], "bonds_at_the_saddle": "C–H 1.47 Å", "log10_prefactor": 13.6}, {"step": "CH3CHCH2* → CH3CHCH2(g)", "times": "9/2", "rev-vdW-DF2": [0.96, 0.96, 8.3, 9.9, 11.1], "r²SCAN+rVV10": [1.1, 1.1, 6.8, 8.7, 10.0], "optB88-vdW": [1.02, 1.02, 7.6, 9.4, 10.6], "RPBE": [0.26, 0.26, 13.0, 13.1, 13.1], "log10_prefactor": 18.4}, {"step": "Rh* → Rh(s)", "times": "3", "reaction_energy_eV": {"rev-vdW-DF2": -0.7, "r²SCAN+rVV10": -0.77, "optB88-vdW": -0.65, "RPBE": -0.54}}, {"step": "3/4 Rh(s) + Si* → 1/4 Rh3Si4(s)", "times": "4", "reaction_energy_eV": {"rev-vdW-DF2": -0.84, "r²SCAN+rVV10": -1.01, "optB88-vdW": -0.78, "RPBE": -0.84}}]}, {"dose": "SiH4", "sum": "9/2 CH2CHCH* + 4 SiH4(g) → 9/2 CH3CHCH2(g) + 7/2 H2(g) + 4 Si*", "steps": [{"step": "SiH4(g) → SiH4*", "times": "4", "rev-vdW-DF2": [-0.42, 0.0, 5.2, 5.1, 5.1], "r²SCAN+rVV10": [-0.51, 0.0, 5.2, 5.1, 5.1], "optB88-vdW": [-0.37, 0.0, 5.2, 5.1, 5.1], "RPBE": [0.14, 0.14, 1.1, 1.6, 1.9]}, {"step": "SiH4* → SiH3* + H*", "times": "4", "rev-vdW-DF2": [-1.01, 0.09, 12.1, 12.3, 12.4], "r²SCAN+rVV10": [-1.13, 0.12, 11.8, 12.0, 12.2], "optB88-vdW": [-0.97, 0.05, 12.5, 12.6, 12.7], "RPBE": [-0.95, 0.05, 12.5, 12.6, 12.7], "bonds_at_the_saddle": "Si–H 1.60 Å", "log10_prefactor": 13.1}, {"step": "SiH3* → SiH2* + H*", "times": "4", "rev-vdW-DF2": [-0.09, 0.2, 11.1, 11.4, 11.6], "r²SCAN+rVV10": [-0.11, 0.19, 11.1, 11.4, 11.7], "optB88-vdW": [-0.14, 0.19, 11.1, 11.4, 11.7], "RPBE": [-0.1, 0.2, 11.0, 11.4, 11.6], "bonds_at_the_saddle": "Si–H 1.99 Å", "log10_prefactor": 13.1}, {"step": "SiH2* → SiH* + H*", "times": "4", "rev-vdW-DF2": [0.03, 0.46, 8.1, 8.9, 9.5], "r²SCAN+rVV10": [0.0, 0.49, 7.8, 8.7, 9.3], "optB88-vdW": [0.04, 0.52, 7.4, 8.3, 9.0], "RPBE": [-0.13, 0.36, 9.2, 9.8, 10.2], "bonds_at_the_saddle": "Si–H 1.71 Å", "log10_prefactor": 12.9}, {"step": "SiH* → Si* + H*", "times": "4", "rev-vdW-DF2": [-0.23, 0.35, 9.7, 10.3, 10.7], "r²SCAN+rVV10": [-0.21, 0.38, 9.4, 10.1, 10.5], "optB88-vdW": [-0.28, 0.38, 9.4, 10.1, 10.5], "RPBE": [-0.21, 0.4, 9.1, 9.8, 10.3], "bonds_at_the_saddle": "Si–H 1.58 Å", "log10_prefactor": 13.4}, {"step": "CH2CHCH* + H* → CH2CHCH2*", "times": "9/2", "rev-vdW-DF2": [-0.12, 0.82, 4.5, 6.1, 7.2], "r²SCAN+rVV10": [-0.05, 0.95, 3.2, 5.0, 6.2], "optB88-vdW": [-0.11, 0.85, 4.2, 5.8, 6.9], "RPBE": [-0.23, 0.75, 5.3, 6.7, 7.7], "bonds_at_the_saddle": "C–H 1.19 Å", "log10_prefactor": 13.3}, {"step": "CH2CHCH2* + H* → CH3CHCH2*", "times": "9/2", "values": "as above"}, {"step": "CH3CHCH2* → CH3CHCH2(g)", "times": "9/2", "values": "as above"}, {"step": "2 H* → H2*", "times": "7/2", "note": "Its top is the highest of several saddles.", "rev-vdW-DF2": [0.52, 0.73, 6.4, 7.7, 8.5], "r²SCAN+rVV10": [0.69, 0.84, 5.3, 6.7, 7.7], "optB88-vdW": [0.55, 0.88, 4.9, 6.4, 7.5], "RPBE": [0.46, 0.84, 5.3, 6.7, 7.7], "bonds_at_the_saddle": "H–H 1.30 Å", "log10_prefactor": 14.1}, {"step": "H2* → H2(g)", "times": "7/2", "rev-vdW-DF2": [0.05, 0.05, 11.7, 11.7, 11.6], "r²SCAN+rVV10": [0.05, 0.05, 11.7, 11.7, 11.6], "optB88-vdW": [0.07, 0.07, 11.6, 11.5, 11.5], "RPBE": [-0.01, 0.0, 12.4, 12.3, 12.1], "log10_prefactor": 12.2}]}]}, "competing_reactions": {"fastest_steps_of_each_reactant_and_ligand": {"Rh(CH2CHCH2)3*": [{"step": "Rh(CH2CHCH2)3* → Rh(CH2CHCH2)2(CH2CHCH)* + H*", "values": "as above"}, {"step": "Rh(CH2CHCH2)3* → Rh(CH2CHCH2)2* + CH2CHCH2*", "note": "Its lowest proposed path only rose, with no saddle, so the barrier is a lower bound for that path.", "rev-vdW-DF2": [-2.28, 0.27, 10.0, 10.5, 10.9], "r²SCAN+rVV10": [-2.45, 0.31, 9.6, 10.2, 10.6], "optB88-vdW": [-2.18, 0.26, 10.1, 10.6, 10.9], "RPBE": [-1.6, 0.19, 10.9, 11.2, 11.4], "log10_prefactor": 12.9}, {"step": "Rh(CH2CHCH2)3* → Rh(CH2CHCH2)2(CH2CCH2)* + H*", "rev-vdW-DF2": [-1.5, 0.85, 5.9, 7.2, 8.1], "r²SCAN+rVV10": [-1.72, 0.86, 5.8, 7.1, 8.1], "optB88-vdW": [-1.37, 0.93, 5.0, 6.5, 7.5], "RPBE": [-0.41, 1.13, 2.8, 4.7, 6.0], "bonds_at_the_saddle": "C–H 1.71 Å", "log10_prefactor": 14.7}, {"step": "Rh(CH2CHCH2)3* → Rh(CH2CHCH2)3(g)", "rev-vdW-DF2": [1.28, 1.28, 4.7, 7.1, 8.6], "r²SCAN+rVV10": [1.51, 1.51, 2.3, 5.0, 6.9], "optB88-vdW": [1.42, 1.42, 3.2, 5.8, 7.6], "RPBE": [0.2, 0.2, 13.0, 13.1, 13.1], "log10_prefactor": 18.3}], "SiH4*": [{"step": "SiH4* → SiH3* + H*", "values": "as above"}, {"step": "SiH4* → SiH4(g)", "rev-vdW-DF2": [0.42, 0.42, 11.1, 11.7, 12.1], "r²SCAN+rVV10": [0.51, 0.51, 10.1, 10.9, 11.5], "optB88-vdW": [0.37, 0.37, 11.6, 12.2, 12.5], "RPBE": [-0.14, 0.0, 13.0, 13.1, 13.1], "log10_prefactor": 15.4}], "CH2CHCH2*": [{"step": "CH2CHCH2* → CH2CHCH* + H*", "values": "as above"}, {"step": "CH2CHCH2* → CH2CCH2* + H*", "rev-vdW-DF2": [0.42, 1.26, 1.0, 3.0, 4.5], "r²SCAN+rVV10": [0.38, 1.33, 0.2, 2.4, 3.9], "optB88-vdW": [0.43, 1.4, -0.5, 1.7, 3.4], "RPBE": [0.63, 1.48, -1.3, 1.1, 2.8], "bonds_at_the_saddle": "C–H 1.72 Å", "log10_prefactor": 14.1}]}, "the_precursor_alone": {"about": "One dose and purge of the precursor on the clean face at 400 °C, in rev-vdW-DF2's simulation.", "gases_given_off_less_taken_up_per_nm2": {"CH3CHCH2(g)": 39, "CH2CCH2(g)": 38, "Rh(CH2CHCH2)3(g)": -27, "C2H2(g)": 6.9, "H2(g)": 4.4, "C2H4(g)": 0.17, "CH3(g)": 0.039}, "left_on_each_nm2": {"C2*": 0.12, "Rh*": 0.093}, "one_of_its_routes": "Rh(CH2CHCH2)3(g) → Rh(s) + 3/2 CH3CHCH2(g) + 3/2 CH2CCH2(g)", "steps": [{"step": "Rh(CH2CHCH2)3(g) → Rh(CH2CHCH2)3*", "values": "as above"}, {"step": "Rh(CH2CHCH2)3* → Rh(CH2CHCH2)2(CH2CHCH)* + H*", "values": "as above"}, {"step": "Rh(CH2CHCH2)2(CH2CHCH)* → Rh(CH2CHCH2)2* + CH2CHCH*", "values": "as above"}, {"step": "Rh(CH2CHCH2)2* → Rh(CH2CHCH2)* + CH2CHCH2*", "values": "as above"}, {"step": "Rh(CH2CHCH2)* → Rh* + CH2CHCH2*", "values": "as above"}, {"step": "Rh* → Rh(s)", "values": "as above"}, {"step": "CH2CHCH2* → CH2CCH2* + H*", "times": "3/2", "values": "as above"}, {"step": "CH2CHCH* + H* → CH2CHCH2*", "values": "as above"}, {"step": "CH2CHCH2* + H* → CH3CHCH2*", "times": "3/2", "values": "as above"}, {"step": "CH3CHCH2* → CH3CHCH2(g)", "times": "3/2", "values": "as above"}, {"step": "CH2CCH2* → CH2CCH2(g)", "times": "3/2", "rev-vdW-DF2": [1.84, 1.84, -0.6, 2.6, 4.9], "r²SCAN+rVV10": [2.06, 2.06, -3.0, 0.7, 3.2], "optB88-vdW": [1.79, 1.79, -0.1, 3.1, 5.3], "RPBE": [0.94, 0.94, 9.0, 10.6, 11.7], "log10_prefactor": 18.8}]}, "by_thermodynamics": {"about": "Each reactant's most favourable overall reaction by itself or with the film, whatever its rate, among the calculated solids and this network's gases, by rev-vdW-DF2's free energy at 300 °C.", "Rh(CH2CHCH2)3": {"reaction": "3/2 RhSi(s) + Rh(CH2CHCH2)3(g) → 1/2 Rh5Si3(s) + 21/4 C(s) + 15/4 CH4(g)", "electronic energy, and free energy at 200, 300 and 400 °C with each gas at 1 bar, in eV": {"rev-vdW-DF2": [-5.8, -7.54, -7.87, -8.18], "r²SCAN+rVV10": [-5.97, -7.71, -8.04, -8.36], "optB88-vdW": [-5.79, -7.53, -7.86, -8.18], "RPBE": [-5.33, -7.07, -7.4, -7.71]}, "agreement": "The functionals agree on the sign at 300 °C, where they differ by up to 0.64 eV, or 8% of its mean size."}, "SiH4": {"reaction": "3 RhSi(s) + SiH4(g) → Rh3Si4(s) + 2 H2(g)", "electronic energy, and free energy at 200, 300 and 400 °C with each gas at 1 bar, in eV": {"rev-vdW-DF2": [-0.26, -0.77, -0.87, -0.97], "r²SCAN+rVV10": [-0.26, -0.77, -0.87, -0.97], "optB88-vdW": [-0.15, -0.66, -0.75, -0.85], "RPBE": [-0.06, -0.58, -0.67, -0.77]}, "agreement": "The functionals agree on the sign at 300 °C, where they differ by up to 0.20 eV, or 25% of its mean size."}}, "decomposition_in_the_gas": {"method": "Single points in Gaussian bases in our DFT code, on PBE0-D3(BJ) structures, for the single steps that a search with the learned potential OrbMol-v2 found likeliest. Saddles have transition-state theory's rates, and bonds that break without one a ceiling, from rejoining at every collision. The rates are for 10 Pa of the vapour in 100 Pa of N2, and are forward ones alone, so less is lost where the products rejoin. Surfaces, chains and routes of several steps aren't counted, and can be far faster. Against 5 measured rates of silanes' and aluminium alkyls' eliminations at high pressure, the rates were off by a mean factor of 18.1 in ωB97M-V, 19.8 in PBE0-D3(BJ) and 86.0 in r²SCAN-D4. As free-energy barriers, in ωB97M-V, 8 differences between them of over 0.2 eV (0.68 on average) were 29% off, and 100% had the right sign. So ωB97M-V missed our pass mark (tenfold, with differences under 50% off and 85% right in sign). No transition metal's rate was checked, nor the slowing at low pressure. These rates aren't in the simulation.", "Rh(CH2CHCH2)3": {"fastest_at_400_°C": "Rh(CH2CHCH2)3 → Rh(CH2CHCH2)2 + CH2CHCH2", "doubts": ["Some of these results are doubtful; see the notes after them."], "log10 of a ceiling on the calculated channels' forward rate per second at 200, 300 and 400 °C": {"ωB97M-V": [-1.8, 1.6, 3.9], "PBE0-D3(BJ)": [-2.3, 1.6, 4.2], "r²SCAN-D4": [-3.0, 1.0, 3.7], "ωB97M(2)": [-7.4, -2.7, 0.6], "CCSD(T)": [-5.3, -1.0, 2.1]}, "notes_on_the_results": {"doubts": ["The total lacks Rh(CH2CHCH2)3 → RhH(CH2CHCH2)2 + CH2CCH2, which has no rate but may be faster.", "ωB97M-V's energy of Rh(CH2CHCH2)3 → Rh(CH2CHCH2)2 + CH2CHCH2 is 34 kJ/mol below CCSD(T)'s 261 (both electronic), so the main value is unsure.", "The energy of Rh(CH2CHCH2)3 → Rh(CH2CHCH2)2 + CH2CHCH2 by ωB97M(2) lies 51 kJ/mol outside the other functionals' 221 to 227 (all electronic). Either side may be wrong."]}}, "SiH4": {"fastest_at_400_°C": "SiH4 → SiH2 + H2", "doubts": ["This molecule is one of the check's. At 837 °C and high pressure, ωB97M-V's rate for single molecules is 7.4 times too slow."], "log10 of the calculated channels' forward rate per second at 200, 300 and 400 °C": {"ωB97M-V": [-13.9, -9.4, -6.3], "PBE0-D3(BJ)": [-14.8, -10.2, -6.9], "r²SCAN-D4": [-15.2, -10.5, -7.2], "ωB97M(2)": [-14.9, -10.2, -7.0], "CCSD(T)": [-14.4, -9.8, -6.7]}}}}, "simulated_growth": {"about": "Simulated every 25 °C. Growth is the metal's atoms a nm² in the last cycle, and counts from 0.15. It's unlimited, as in chemical vapour deposition, if it's over 30 or if a dose of the precursor by itself still deposits over a quarter as much after 200 to 1,900 s of it, on the shared steps, which lack any traps or routes that this cycle's add. That deposit may then still be changing, by tenfold or more. What one reactant deposits otherwise is named at about that share, and etching is a net loss of the metal. Such rates assume an endless supply of gas. Self-limited growth needn't be saturated, since the cycle may clear the residues that stop a reactant by itself. A window is where growth is self-limited, the metal's share of the deposit is within 9 at.% of the film's, the precursor doesn't go on depositing with its residues, and no foreign solid is named. One is named only if it's favoured at the end of every dose (in unlimited growth, of the precursor's), among the elements and the incomplete set of compounds, nearly all binary, that were calculated. The face also has to hold over one atom a nm² of each of its foreign elements, even if only in whole ligands, so a solid may be favoured within a window too. Of several, the one that gains most for each of its atoms is named, though another may be more stable. Wherever growth passed those tests as self-limited, up to five cycles were also run with the precursor's dose 100 times as long, and likewise with that of any co-reactant with Al or Zn. The precursor's part of a deposit is its metal, and that co-reactant's is all the rest. Unless that part was then under 4.5 atoms a nm², or under 7.5 times the usual growth, whole runs followed with the dose 10 and 100 times as long, and one that swings gives its mean. A rise from one length to the next is steep if each usual dose's length adds over 0.15 atoms a nm², and over a quarter of the usual growth. Growth doesn't count as self-limited where that part passes 45 atoms a nm² (80 for the precursor on a metal, with a co-reactant of Si or B, or with one of Al or Zn where the precursor alone deposits under 0.15) with or after a steep rise, even if it then levels off. Where the hundredfold dose gave under 45, but over 13.5 and over 22.5 times the usual growth, a dose 1,000 times as long was run too, which counts only if its own rise is steep. All those runs start from the clean face, which a longer dose can poison sooner, so a rise can be missed. The amounts are given up to 400 °C, and not for the further runs. All four functionals put every checked deposition from a halide, a carbonyl or RuO4 too far uphill, by about half of its enthalpy's mean size, so a lack of growth, or etching, may be false even where they agree.", "doubt": "At 75 and 200 to 300 °C in rev-vdW-DF2; 100 °C in r²SCAN+rVV10; 50 to 325 °C in optB88-vdW; 150 to 300 and 425 to 650 °C in RPBE the deposit's ratio of Si to Rh is over an eighth off 1, so some or all of it is another silicide or the metal, though it counts as RhSi. Any metal from the precursor by itself grows at this compound face's rates, though it would soon cover the face, so such growth may be false. As the precursor lands, a ligand already lets go of much of its hold on the metal, so its binding includes that, and its first barriers aren't those of the whole molecule. Whether a search finds such a form is partly chance, and can make similar precursors' binding differ by over 2 eV. The precursor's carbon has no sink in the model's main runs, so any that stays shuts the face, and limits the growth by assumption. A lack of deposition by the precursor alone, or a window's upper end, is therefore no sign that it's stable. In the other limit, if its carbon can also become graphite with no barrier, which may be too easy, the precursor alone first goes on depositing at 300 °C in rev-vdW-DF2. Only bare C atoms and chains become graphite, so any other fragments can jam the face, and delay that by over 100 K. In rev-vdW-DF2 at 250 °C more of the metal goes into Rh3Si4 than into RhSi. It counts as the film because the whole deposit is within 9 at.% of its composition. Whether rev-vdW-DF2 has a window rests on which adsorbates are assumed to crowd each other.", "rev-vdW-DF2": {"outcomes": {"50 °C": "no growth of RhSi", "75 °C": "self-limited growth", "100 to 175 °C": "self-limited growth, with solid SiC favoured", "200 to 300 °C": "self-limited growth", "325 to 650 °C": "unlimited growth, with solid C favoured"}, "°C": [100, 150, 200, 250, 300, 350, 400], "Rh in a cycle": [1.0, 2.6, 3.2, 3.3, 3.3, 4.5, 24], "Si in a cycle": [1.4, 3.5, 4.3, 4.4, 4.4, 6.0, 33], "Rh from the precursor alone, with no sink for its carbon": [0, 0, 0, 0, 0.18, 3.9, 28], "Rh from the precursor alone, if its residues can form solids, and its carbon graphite, with no barrier": [0, 0, 0, 0, 0.21, 4.1, 30], "C left in broken ligands by its first dose": [12, 17, 17, 17, 15, 0.57, 0.27], "at_50_°C_where_the_cycles_give_no_growth": {"left_on_each_nm2": {"Si*": 14, "Rh(CH2CHCH2)*": 1.7, "CH2CHCH*": 1.1, "Rh(CH2CHCH2)(CH2CHCH)*": 0.7}, "most_limiting_step": "Rh(CH2CHCH2)* → Rh* + CH2CHCH2*, in the dose and purge of SiH4. Its barrier on the bare face is 1.04 eV. Made ten times faster both ways, it raises the growth a few cycles later from 0.022 to 0.16, the most of 19 tried that pile up no residue. Over the last 20 of 200 more cycles the mean growth is 0.049 with that haste, and 0.019 without. It makes a bare adatom, which real growth may not need."}}, "r²SCAN+rVV10": {"outcomes": {"50 to 75 °C": "no growth of RhSi", "100 °C": "self-limited growth", "125 to 250 °C": "self-limited growth, with solid SiC favoured", "275 to 350 °C": "self-limited growth, with solid C favoured", "375 to 650 °C": "unlimited growth, with solid C favoured"}, "°C": [100, 150, 200, 250, 300, 350, 400], "Rh in a cycle": [0.16, 0.89, 2.0, 2.5, 2.8, 3.1, 4.2], "Si in a cycle": [0.21, 1.2, 2.7, 3.3, 3.7, 4.1, 5.6], "Rh from the precursor alone, with no sink for its carbon": [0.019, 0, 0, 0, 0.0053, 0.31, 3.5], "Rh from the precursor alone, if its residues can form solids, and its carbon graphite, with no barrier": [0.019, 0, 0, 0, 0.0061, 0.36, 4.1], "C left in broken ligands by its first dose": [7.7, 12, 18, 18, 17, 15, 1.9], "at_75_°C_where_the_cycles_give_no_growth": {"left_on_each_nm2": {"Si*": 15, "Rh(CH2CHCH2)*": 2.6, "CH2CHCH*": 0.61, "Rh(CH2CHCH2)(CH2CHCH)*": 0.47}, "most_limiting_step": "Rh(CH2CHCH2)* → Rh* + CH2CHCH2*, in the dose and purge of SiH4. Its barrier on the bare face is 1.14 eV. Made ten times faster both ways, it raises the growth a few cycles later from 0.022 to 0.13, the most of 18 tried that pile up no residue. Over the last 20 of 200 more cycles the mean growth is 0.073 with that haste, and 0.026 without. It makes a bare adatom, which real growth may not need."}}, "optB88-vdW": {"outcomes": {"50 to 325 °C": "self-limited growth", "350 to 650 °C": "unlimited growth, with solid C favoured"}, "°C": [100, 150, 200, 250, 300, 350, 400], "Rh in a cycle": [2.5, 3.9, 3.8, 3.8, 3.7, 3.8, 6.2], "Si in a cycle": [3.3, 5.1, 5.1, 5.0, 5.0, 5.1, 8.3], "Rh from the precursor alone, with no sink for its carbon": [0, 0, 0, 0, 0.008, 2.9, 5.7], "Rh from the precursor alone, if its residues can form solids, and its carbon graphite, with no barrier": [0, 0, 0, 0, 0.0081, 3.0, 6.0], "C left in broken ligands by its first dose": [15, 18, 18, 18, 17, 14, 0.032]}, "RPBE": {"outcomes": {"50 to 125 °C": "no growth of RhSi", "150 to 300 °C": "self-limited growth", "325 to 400 °C": "unlimited growth, with solid C favoured", "425 to 650 °C": "unlimited growth"}, "°C": [100, 150, 200, 250, 300, 350, 400], "Rh in a cycle": [0.037, 0.3, 0.39, 0.4, 0.39, 0.41, 0.54], "Si in a cycle": [0.049, 0.39, 0.52, 0.53, 0.52, 0.55, 0.71], "Rh from the precursor alone, with no sink for its carbon": [0.0052, 0.007, 0.007, 0.0096, 0.028, 0.56, 0.64], "Rh from the precursor alone, if its residues can form solids, and its carbon graphite, with no barrier": [0.0052, 0.007, 0.007, 0.0096, 0.31, 0.56, 0.64], "still_changing_in_the_last_cycle": "50 °C", "C left in broken ligands by its first dose": [1.0, 1.2, 1.8, 1.9, 1.9, 1.4, 0.053], "at_125_°C_where_the_cycles_give_no_growth": {"left_on_each_nm2": {"Si*": 13, "Rh(CH2CHCH2)*": 0.61}, "most_limiting_step": "Rh(CH2CHCH2)* → Rh* + CH2CHCH2*, in the dose and purge of SiH4. Its barrier on the bare face is 1.18 eV. Made ten times faster both ways, it raises the growth a few cycles later from 0.15 to 0.32, the most of 13 tried that pile up no residue. Over the last 20 of 200 more cycles the mean growth is 0.32 with that haste, and 0.15 without. It makes a bare adatom, which real growth may not need."}}, "rev-vdW-DF2, if every adsorbate crowds every other": {"50 to 575 °C": "no growth of RhSi", "600 to 650 °C": "unlimited growth, with solid C favoured"}}, "one_simulated_cycle": {"about": "Cycle 18 of rev-vdW-DF2's simulation at 250 °C, on each nm². Only the largest amounts are given.", "doses": [{"dose": "Rh(CH2CHCH2)3", "gases_given_off_less_taken_up": {"CH3CHCH2(g)": 4.2, "Rh(CH2CHCH2)3(g)": -3.3, "H2(g)": 0.31, "CH2CCH2(g)": 0.054, "C2H2(g)": 0.0085}, "left_after_its_purge": {"Si*": 9.9, "CH2CHCH*": 4.8, "SiCH2CHCH2*": 0.94}, "change_in_solids": {"Rh3Si4(s)": 1.1, "RhSi(s)": 0.08}}, {"dose": "SiH4", "gases_given_off_less_taken_up": {"CH3CHCH2(g)": 5.6, "SiH4(g)": -4.4, "H2(g)": 3.6, "CH2CCH2(g)": 0.028}, "left_after_its_purge": {"Si*": 15, "CH2CHCH*": 0.059}, "change_in_solids": {"RhSi(s)": -0.079, "Rh3Si4(s)": 0.026}}]}, "simulated_window_up_to_400_°C": {"rev-vdW-DF2": "75 and 200 to 300 °C", "r²SCAN+rVV10": "100 °C", "optB88-vdW": "50 to 325 °C", "RPBE": "150 to 300 °C", "agreement": "All have one, but no temperature is in all of them.", "rev-vdW-DF2, if every adsorbate crowds every other": "none", "rev-vdW-DF2, if the steps whose tops weren't found have no barrier": "75 and 200 to 300 °C", "what the precursor's own deposition leaves of each window if its carbon can also become graphite with no barrier": {"rev-vdW-DF2": "75 and 200 to 300 °C", "r²SCAN+rVV10": "100 °C", "optB88-vdW": "50 to 325 °C", "RPBE": "150 to 275 °C"}, "caveat": "Within rev-vdW-DF2's window, a long dose of the precursor by itself favours solid C. It might go on decomposing on that solid, which the model can't show, so a real window may end far lower.", "solids_within_a_cycle": "At 250 °C rev-vdW-DF2 favours solid C after Rh(CH2CHCH2)3, by 1.75 eV an atom. The model keeps such atoms on top, for another dose to remove, so a real film may be less pure, or that solid.", "self-limited growth, without the window's other conditions": {"rev-vdW-DF2": "75 to 300 °C", "r²SCAN+rVV10": "100 to 350 °C", "optB88-vdW": "50 to 325 °C", "RPBE": "150 to 300 °C"}}}